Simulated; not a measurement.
{"formula": "FrK5I6", "space_group": "C2/m", "property": "electric field gradients and quadrupole couplings", "method": {"name": "r²SCAN+rVV10", "program": "dft", "known_error": "In our tests on 74 crystals, 83 quadrupole couplings of various elements lay typically 10% from the measured ones, and within 25% four times in five, though small ones can be far off."}, "notes": ["The gradients are for atoms at rest. Vzz is the tensor's principal value of largest size. A coupling is the size of eQVzz/h, for the isotope's tabulated quadrupole moment Q (Stone, IAEA, INDC(NDS)-0833, 2021). A site's number counts its element's sites in the structure's order.", "Spin–orbit coupling is left out, which can move the gradients at and beside I. In our tests it moved some heavy elements' by next to nothing, and Bi's in Bi₂Se₃ by over half.", "We haven't compared a gradient at Fr with measurement, so the known error doesn't cover it.", "The remaining notes are on the crystal's structure and ground state.", "Nearly all the compounds of Fr from which the hull is built are copies of like elements' compounds, so a missing competing phase is likelier than usual.", "The gap of a halide in r²SCAN+rVV10 is typically 25 to 35% too narrow, by our tests.", "With spin–orbit coupling a gap in r²SCAN+rVV10 is usually too narrow, so it needn't be nearer the real one than the gap without."], "caution": "Some of these results are doubtful; see the notes after them.", "values": {"sites": {"Fr": {"Vzz_1e21_V_per_m2": 1.65, "asymmetry": 0.08}, "K1": {"Vzz_1e21_V_per_m2": -0.94, "asymmetry": 0.78, "isotope": "39K", "quadrupole_coupling_size_MHz": 1.37, "highest_NQR_line_MHz": 0.75}, "K2": {"Vzz_1e21_V_per_m2": -0.31, "asymmetry": 0.15, "isotope": "39K", "quadrupole_coupling_size_MHz": 0.457, "highest_NQR_line_MHz": 0.23}, "K3": {"Vzz_1e21_V_per_m2": 0.6, "asymmetry": 0.23, "isotope": "39K", "quadrupole_coupling_size_MHz": 0.875, "highest_NQR_line_MHz": 0.441}, "I1": {"Vzz_1e21_V_per_m2": -3.16, "asymmetry": 0.89, "Vzz_axis": "along its bonds to Fr and K", "isotope": "127I", "quadrupole_coupling_size_MHz": 52.6, "highest_NQR_line_MHz": 14.2}, "I2": {"Vzz_1e21_V_per_m2": -3.12, "asymmetry": 0.52, "Vzz_axis": "along its bonds to Fr and K", "isotope": "127I", "quadrupole_coupling_size_MHz": 51.9, "highest_NQR_line_MHz": 14.9}}}, "structure": {"cell": {"a": 8.779, "b": 15.186, "c": 8.76, "beta": 109.63}, "sites": [["Fr", "2a", 0, 0, 0], ["K", "2d", 0, 0.5, 0.5], ["K", "4g", 0, 0.3317, 0], ["K", "4h", 0, 0.1607, 0.5], ["I", "4i", 0.2664, 0, 0.7408], ["I", "8j", 0.2357, 0.3236, 0.7385]], "relaxed_in": "r²SCAN+rVV10", "starting_structure": "a guess, made by putting other elements into another crystal's structure, with its cell estimated from like compounds, by learned potentials and a fit to DFT's volumes"}, "ground_state": {"method": "r²SCAN+rVV10", "program": "dft", "energy_above_hull_meV_per_atom": 23, "magnetic_order": "none"}, "notes_on_the_results": {"notes": ["By Löwdin's projections, I1's p orbital along the axis of Vzz holds 1.92 electrons, and the two across it 1.92 each on average; I2's p orbital along the axis of Vzz holds 1.92 electrons, and the two across it 1.92 each on average. These counts move charge from anions to cations, so they compare only between sites with like neighbours, and to about 0.03 electron. In our tests an imbalance of under 0.2 electron followed the gradient poorly.", "Where the asymmetry is near 1, Vzz's sign and axis say little."]}, "run_times": {"this_property": ["r²SCAN+rVV10 single point with electric field gradients (12 atoms, 80 k-points): 30 s on 16 vCPUs (Intel Xeon).", "r²SCAN+rVV10 single point (12 atoms, 80 k-points): 26 s on 16 vCPUs (Intel Xeon).", "Together these used 15 vCPU-minutes."]}}